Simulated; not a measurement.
{"material": "amorphous Nb₀.₇Al₀.₃O₂.₂ on GaN", "family": "amorphous insulators on GaN and silicon carbide", "design": {"channel": "GaN", "host": "Nb", "guest": "Al", "share": 0.3, "nitrogen": 0}, "what": "one periodic stack of amorphous Nb₀.₇Al₀.₃O₂.₂ and GaN(0001), with two interfaces", "formula": "Al10Ga120Nb24H18N120O84", "method": "Quenched from the melt with the learned potential PET-MAD, and partly relaxed in r²SCAN with the channel's inner planes held. The barriers use this stack's line-up, HSE06 edges for the channel, and dielectric-dependent PBE0 edges for the vibrating glass. The channel is two mirrored halves, whose backs are capped with hydrogen and face each other across a gap.", "check_against_measurements": {"summary": "Barriers for holes were compared with 18 photoemission values from three groups, mostly of simple oxides on GaN. A change of insulator within one group's values was 0.63 eV off, against 1.03 eV for predicting no change, but among the metal oxides alone it was hardly better than predicting no change. Barriers for electrons failed the same check (1.6 eV off, no better than no change), and oxynitrides, the interface's own dipole and the other properties are unchecked.", "properties": {"barrier for holes": {"bar": "missed, with an error in a change of 0.63 eV, where 0.5 was allowed and predicting no change gives 1.03", "least_change_taken_as_resolved": "0.65 eV"}}, "failed": {"barrier for electrons": "an error in a change of 1.63 eV, against a bar of 0.50 and 1.60 for predicting no change"}}, "known_limit": "Against 12 measured cases on GaN and SiC, ten of this method's conduction edges were within about 0.8 eV, as often high as low. MgO's was about 3 eV too low, and that of an oxide of Al and Ti 1.5 eV too high. So a change in the barrier for electrons between insulators was no better than predicting none.", "caveats": ["By our own rule, a cell is partly crystallised if its cations' strongest Bragg peak is over half a perfect crystal's. Glassy ones have 0.15 to 0.4 of it, and some lie between.", "The hybrid's gaps of these glasses can miss those of real films by about 2 eV either way. Silica's is 9.9 eV against a measured 8.9 (Afanas'ev and Stesmans, 2000), and MgO's barriers on GaN are 2.3 eV for holes and 0.1 for electrons, against a measured 1.2 and 2.8 (Supardan and colleagues, 2019)."], "quench_ps": 13.8, "partly_crystallised": false, "strongest_bragg_peak_of_the_cations": 0.255, "barriers_ev": {"electrons": 1.029, "holes": 1.614}, "r2scan_gap_at_one_k_point_ev": 2.43, "largest_force_left_ev_angstrom": 0.132, "structure_from_learned_potential": {"lattice_angstrom": [[9.567, 5.524, 0.0], [-9.567, 5.524, 0.0], [0.0, 0.0, 48.76]], "sites_fractional": [["Ga", 0.0006, 0.5007, 0.5752], ["Ga", 0.172, 0.8363, 0.5781], ["Ga", 0.9969, 0.9955, 0.5753], ["Ga", 0.1603, 0.331, 0.5742], ["Ga", 0.331, 0.6664, 0.5751], ["Ga", 0.3324, 0.1661, 0.5736], ["Ga", 0.5007, 0.503, 0.5755], ["Ga", 0.6657, 0.8317, 0.5753], ["Ga", 0.4999, 0.0018, 0.5753], ["Ga", 0.6687, 0.3381, 0.5738], ["Ga", 0.8345, 0.6693, 0.5761], ["Ga", 0.8301, 0.166, 0.5749], ["N", 0.1675, 0.6693, 0.5625], ["N", 0.3358, 0.0018, 0.5615], ["N", 0.1631, 0.1642, 0.5621], ["N", 0.33, 0.497, 0.5625], ["N", 0.5001, 0.8348, 0.5624], ["N", 0.4984, 0.3351, 0.5622], ["N", 0.6682, 0.6679, 0.5616], ["N", 0.8325, 0.9995, 0.5626], ["N", 0.6658, 0.169, 0.5621], ["N", 0.8362, 0.5051, 0.5618], ["N", 0.0031, 0.8332, 0.5631], ["N", 0.9957, 0.3301, 0.561], ["Ga", 0.1668, 0.6675, 0.5227], ["Ga", 0.3333, 0.9994, 0.5222], ["Ga", 0.1658, 0.1661, 0.5221], ["Ga", 0.333, 0.4996, 0.5224], ["Ga", 0.5001, 0.8337, 0.5224], ["Ga", 0.4997, 0.3338, 0.5221], ["Ga", 0.6674, 0.6669, 0.5221], ["Ga", 0.8334, 1.0, 0.5223], ["Ga", 0.6665, 0.1668, 0.5221], ["Ga", 0.8345, 0.5015, 0.5222], ["Ga", 0.001, 0.833, 0.5228], ["Ga", 0.9993, 0.333, 0.5218], ["N", 0.0, 0.5, 0.509], ["N", 0.1667, 0.8333, 0.509], ["N", 0.0, 0.0, 0.509], ["N", 0.1667, 0.3333, 0.509], ["N", 0.3333, 0.6667, 0.509], ["N", 0.3333, 0.1667, 0.509], ["N", 0.5, 0.5, 0.509], ["N", 0.6667, 0.8333, 0.509], ["N", 0.5, 0.0, 0.509], ["N", 0.6667, 0.3333, 0.509], ["N", 0.8333, 0.6667, 0.509], ["N", 0.8333, 0.1667, 0.509], ["Ga", 0.0, 0.5, 0.4689], ["Ga", 0.1667, 0.8333, 0.4689], ["Ga", 0.0, 0.0, 0.4689], ["Ga", 0.1667, 0.3333, 0.4689], ["Ga", 0.3333, 0.6667, 0.4689], ["Ga", 0.3333, 0.1667, 0.4689], ["Ga", 0.5, 0.5, 0.4689], ["Ga", 0.6667, 0.8333, 0.4689], ["Ga", 0.5, 0.0, 0.4689], ["Ga", 0.6667, 0.3333, 0.4689], ["Ga", 0.8333, 0.6667, 0.4689], ["Ga", 0.8333, 0.1667, 0.4689], ["N", 0.1667, 0.6667, 0.4558], ["N", 0.3333, 1.0, 0.4558], ["N", 0.1667, 0.1667, 0.4558], ["N", 0.3333, 0.5, 0.4558], ["N", 0.5, 0.8333, 0.4558], ["N", 0.5, 0.3333, 0.4558], ["N", 0.6667, 0.6667, 0.4558], ["N", 0.8333, 1.0, 0.4558], ["N", 0.6667, 0.1667, 0.4558], ["N", 0.8333, 0.5, 0.4558], ["N", 0.0, 0.8333, 0.4558], ["N", 1.0, 0.3333, 0.4558], ["Ga", 0.1667, 0.6667, 0.4156], ["Ga", 0.3333, 1.0, 0.4156], ["Ga", 0.1667, 0.1667, 0.4156], ["Ga", 0.3333, 0.5, 0.4156], ["Ga", 0.5, 0.8333, 0.4156], ["Ga", 0.5, 0.3333, 0.4156], ["Ga", 0.6667, 0.6667, 0.4156], ["Ga", 0.8333, 1.0, 0.4156], ["Ga", 0.6667, 0.1667, 0.4156], ["Ga", 0.8333, 0.5, 0.4156], ["Ga", 0.0, 0.8333, 0.4156], ["Ga", 1.0, 0.3333, 0.4156], ["N", 0.0, 0.5, 0.4025], ["N", 0.1667, 0.8333, 0.4025], ["N", 0.0, 0.0, 0.4025], ["N", 0.1667, 0.3333, 0.4025], ["N", 0.3333, 0.6667, 0.4025], ["N", 0.3333, 0.1667, 0.4025], ["N", 0.5, 0.5, 0.4025], ["N", 0.6667, 0.8333, 0.4025], ["N", 0.5, 0.0, 0.4025], ["N", 0.6667, 0.3333, 0.4025], ["N", 0.8333, 0.6667, 0.4025], ["N", 0.8333, 0.1667, 0.4025], ["Ga", 0.0, 0.5, 0.3624], ["Ga", 0.1667, 0.8333, 0.3624], ["Ga", 0.0, 0.0, 0.3624], ["Ga", 0.1667, 0.3333, 0.3624], ["Ga", 0.3333, 0.6667, 0.3624], ["Ga", 0.3333, 0.1667, 0.3624], ["Ga", 0.5, 0.5, 0.3624], ["Ga", 0.6667, 0.8333, 0.3624], ["Ga", 0.5, 0.0, 0.3624], ["Ga", 0.6667, 0.3333, 0.3624], ["Ga", 0.8333, 0.6667, 0.3624], ["Ga", 0.8333, 0.1667, 0.3624], ["N", 0.1667, 0.6667, 0.3492], ["N", 0.3333, 1.0, 0.3492], ["N", 0.1667, 0.1667, 0.3492], ["N", 0.3333, 0.5, 0.3492], ["N", 0.5, 0.8333, 0.3492], ["N", 0.5, 0.3333, 0.3492], ["N", 0.6667, 0.6667, 0.3492], ["N", 0.8333, 1.0, 0.3492], ["N", 0.6667, 0.1667, 0.3492], ["N", 0.8333, 0.5, 0.3492], ["N", 0.0, 0.8333, 0.3492], ["N", 1.0, 0.3333, 0.3492], ["H", 0.3333, 1.0, 0.3283], ["H", 0.1667, 0.1667, 0.3283], ["H", 0.3333, 0.5, 0.3283], ["H", 0.5, 0.8333, 0.3283], ["H", 0.6667, 0.6667, 0.3283], ["H", 0.6667, 0.1667, 0.3283], ["H", 0.8333, 0.5, 0.3283], ["H", 0.0, 0.8333, 0.3283], ["H", 1.0, 0.3333, 0.3283], ["Ga", 0.9938, 0.4953, 0.0006], ["Ga", 0.1605, 0.8311, 0.999], ["Ga", 0.9999, 0.0034, 0.9998], ["Ga", 0.1671, 0.334, 0.0006], ["Ga", 0.3283, 0.6646, 0.0014], ["Ga", 0.3297, 0.1651, 0.0008], ["Ga", 0.4985, 0.5026, 0.0012], ["Ga", 0.6669, 0.8309, 0.999], ["Ga", 0.4941, 0.9994, 0.997], ["Ga", 0.6636, 0.3323, 0.0001], ["Ga", 0.8266, 0.6617, 0.0019], ["Ga", 0.8304, 0.1627, 0.002], ["N", 0.1594, 0.6648, 0.0128], ["N", 0.3266, 0.9961, 0.0128], ["N", 0.166, 0.1675, 0.014], ["N", 0.3311, 0.4994, 0.0145], ["N", 0.4992, 0.8346, 0.0113], ["N", 0.4981, 0.3336, 0.0127], ["N", 0.6634, 0.6665, 0.0147], ["N", 0.8318, 0.9974, 0.0132], ["N", 0.6622, 0.1642, 0.013], ["N", 0.829, 0.4964, 0.0141], ["N", 0.9947, 0.8329, 0.0123], ["N", 0.9993, 0.331, 0.0133], ["Ga", 0.1654, 0.6667, 0.0531], ["Ga", 0.3327, 0.9992, 0.0528], ["Ga", 0.1668, 0.1669, 0.0535], ["Ga", 0.3332, 0.4997, 0.0538], ["Ga", 0.5008, 0.8345, 0.0523], ["Ga", 0.5001, 0.3336, 0.0531], ["Ga", 0.6662, 0.667, 0.0538], ["Ga", 0.8333, 0.9991, 0.0532], ["Ga", 0.6653, 0.166, 0.0529], ["Ga", 0.8326, 0.4991, 0.0537], ["Ga", 0.9998, 0.8337, 0.0528], ["Ga", 0.0005, 0.3332, 0.0534], ["N", 0.0, 0.5, 0.0664], ["N", 0.1667, 0.8333, 0.0664], ["N", 0.0, 0.0, 0.0664], ["N", 0.1667, 0.3333, 0.0664], ["N", 0.3333, 0.6667, 0.0664], ["N", 0.3333, 0.1667, 0.0664], ["N", 0.5, 0.5, 0.0664], ["N", 0.6667, 0.8333, 0.0664], ["N", 0.5, 0.0, 0.0664], ["N", 0.6667, 0.3333, 0.0664], ["N", 0.8333, 0.6667, 0.0664], ["N", 0.8333, 0.1667, 0.0664], ["Ga", 0.0, 0.5, 0.1065], ["Ga", 0.1667, 0.8333, 0.1065], ["Ga", 0.0, 0.0, 0.1065], ["Ga", 0.1667, 0.3333, 0.1065], ["Ga", 0.3333, 0.6667, 0.1065], ["Ga", 0.3333, 0.1667, 0.1065], ["Ga", 0.5, 0.5, 0.1065], ["Ga", 0.6667, 0.8333, 0.1065], ["Ga", 0.5, 0.0, 0.1065], ["Ga", 0.6667, 0.3333, 0.1065], ["Ga", 0.8333, 0.6667, 0.1065], ["Ga", 0.8333, 0.1667, 0.1065], ["N", 0.1667, 0.6667, 0.1197], ["N", 0.3333, 1.0, 0.1197], ["N", 0.1667, 0.1667, 0.1197], ["N", 0.3333, 0.5, 0.1197], ["N", 0.5, 0.8333, 0.1197], ["N", 0.5, 0.3333, 0.1197], ["N", 0.6667, 0.6667, 0.1197], ["N", 0.8333, 1.0, 0.1197], ["N", 0.6667, 0.1667, 0.1197], ["N", 0.8333, 0.5, 0.1197], ["N", 0.0, 0.8333, 0.1197], ["N", 1.0, 0.3333, 0.1197], ["Ga", 0.1667, 0.6667, 0.1598], ["Ga", 0.3333, 1.0, 0.1598], ["Ga", 0.1667, 0.1667, 0.1598], ["Ga", 0.3333, 0.5, 0.1598], ["Ga", 0.5, 0.8333, 0.1598], ["Ga", 0.5, 0.3333, 0.1598], ["Ga", 0.6667, 0.6667, 0.1598], ["Ga", 0.8333, 1.0, 0.1598], ["Ga", 0.6667, 0.1667, 0.1598], ["Ga", 0.8333, 0.5, 0.1598], ["Ga", 0.0, 0.8333, 0.1598], ["Ga", 1.0, 0.3333, 0.1598], ["N", 0.0, 0.5, 0.1729], ["N", 0.1667, 0.8333, 0.1729], ["N", 0.0, 0.0, 0.1729], ["N", 0.1667, 0.3333, 0.1729], ["N", 0.3333, 0.6667, 0.1729], ["N", 0.3333, 0.1667, 0.1729], ["N", 0.5, 0.5, 0.1729], ["N", 0.6667, 0.8333, 0.1729], ["N", 0.5, 0.0, 0.1729], ["N", 0.6667, 0.3333, 0.1729], ["N", 0.8333, 0.6667, 0.1729], ["N", 0.8333, 0.1667, 0.1729], ["Ga", 0.0, 0.5, 0.2131], ["Ga", 0.1667, 0.8333, 0.2131], ["Ga", 0.0, 0.0, 0.2131], ["Ga", 0.1667, 0.3333, 0.2131], ["Ga", 0.3333, 0.6667, 0.2131], ["Ga", 0.3333, 0.1667, 0.2131], ["Ga", 0.5, 0.5, 0.2131], ["Ga", 0.6667, 0.8333, 0.2131], ["Ga", 0.5, 0.0, 0.2131], ["Ga", 0.6667, 0.3333, 0.2131], ["Ga", 0.8333, 0.6667, 0.2131], ["Ga", 0.8333, 0.1667, 0.2131], ["N", 0.1667, 0.6667, 0.2262], ["N", 0.3333, 1.0, 0.2262], ["N", 0.1667, 0.1667, 0.2262], ["N", 0.3333, 0.5, 0.2262], ["N", 0.5, 0.8333, 0.2262], ["N", 0.5, 0.3333, 0.2262], ["N", 0.6667, 0.6667, 0.2262], ["N", 0.8333, 1.0, 0.2262], ["N", 0.6667, 0.1667, 0.2262], ["N", 0.8333, 0.5, 0.2262], ["N", 0.0, 0.8333, 0.2262], ["N", 1.0, 0.3333, 0.2262], ["H", 0.3333, 1.0, 0.2471], ["H", 0.1667, 0.1667, 0.2471], ["H", 0.3333, 0.5, 0.2471], ["H", 0.5, 0.8333, 0.2471], ["H", 0.6667, 0.6667, 0.2471], ["H", 0.6667, 0.1667, 0.2471], ["H", 0.8333, 0.5, 0.2471], ["H", 0.0, 0.8333, 0.2471], ["H", 1.0, 0.3333, 0.2471], ["Al", 0.4191, 0.1682, 0.7874], ["O", 0.3867, 0.517, 0.6618], ["O", 0.5281, 0.3823, 0.6546], ["O", 0.6471, 0.1486, 0.6626], ["O", 0.0456, 0.0566, 0.963], ["O", 0.6534, 0.3206, 0.7504], ["Nb", 0.8418, 0.8524, 0.6415], ["Al", 0.9418, 0.3778, 0.7485], ["Nb", 0.3596, 0.3406, 0.6746], ["O", 0.4613, 0.5369, 0.8724], ["O", 0.6274, 0.5148, 0.9147], ["O", 0.6607, 0.1494, 0.914], ["O", 0.5092, 0.0261, 0.6137], ["O", 0.9746, 0.3472, 0.6601], ["O", 0.5552, 0.106, 0.7134], ["O", 0.1918, 0.8225, 0.8961], ["Nb", 0.9672, 0.4777, 0.683], ["O", 0.8008, 0.628, 0.8068], ["O", 0.0011, 0.9919, 0.6151], ["O", 0.5012, 0.5369, 0.9638], ["O", 0.2144, 0.8634, 0.6138], ["O", 0.8291, 0.4999, 0.6599], ["O", 0.3656, 0.6605, 0.6119], ["O", 0.9291, 0.4363, 0.9652], ["O", 0.829, 0.1128, 0.8755], ["O", 0.8284, 0.4343, 0.8208], ["O", 0.9229, 0.3399, 0.9136], ["O", 0.8896, 0.377, 0.7135], ["Nb", 0.4905, 0.3741, 0.8921], ["O", 0.8299, 0.6884, 0.6145], ["O", 0.3377, 0.1777, 0.9621], ["Nb", 0.6179, 0.0598, 0.8799], ["O", 0.5739, 0.8672, 0.879], ["O", 0.264, 0.5738, 0.9097], ["O", 0.4287, 0.0198, 0.8744], ["Nb", 0.0594, 0.7906, 0.9259], ["Nb", 0.8023, 0.2853, 0.945], ["O", 0.7123, 0.7833, 0.7125], ["Nb", 0.8548, 0.7787, 0.781], ["O", 0.3153, 0.2169, 0.8725], ["Nb", 0.9855, 0.2621, 0.8883], ["O", 0.2975, 0.6957, 0.8645], ["O", 0.2946, 0.6244, 0.9649], ["Al", 0.1554, 0.1526, 0.6244], ["O", 0.6667, 0.1715, 0.849], ["Al", 0.5108, 0.1571, 0.6833], ["O", 0.0753, 0.4265, 0.8676], ["O", 0.9709, 0.9342, 0.8001], ["O", 0.4752, 0.5377, 0.7357], ["Al", 0.9841, 0.3217, 0.6252], ["O", 0.197, 0.3418, 0.9624], ["O", 0.6747, 0.6789, 0.6533], ["Al", 0.3457, 0.0167, 0.6279], ["Al", 0.9451, 0.6194, 0.8246], ["Al", 0.6663, 0.3182, 0.8373], ["O", 0.4694, 0.0154, 0.961], ["Nb", 0.1223, 0.6181, 0.8826], ["O", 0.1178, 0.2828, 0.6119], ["Nb", 0.2659, 0.0341, 0.8798], ["O", 0.5166, 0.6748, 0.9221], ["O", 0.0706, 0.1858, 0.9094], ["O", 0.5763, 0.2959, 0.8053], ["O", 0.1368, 0.95, 0.8527], ["O", 0.9151, 0.4958, 0.7681], ["Al", 0.1247, 0.9363, 0.816], ["Nb", 0.6978, 0.5094, 0.6366], ["Nb", 0.533, 0.3984, 0.7366], ["O", 0.4626, 0.2157, 0.9132], ["O", 0.3965, 0.7058, 0.7286], ["Nb", 0.4358, 0.675, 0.8858], ["O", 0.8104, 0.9943, 0.6541], ["O", 0.4689, 0.2853, 0.7018], ["O", 0.9225, 0.8323, 0.673], ["O", 0.0155, 0.6089, 0.9166], ["O", 0.6803, 0.3849, 0.6103], ["Nb", 0.4939, 0.6673, 0.6363], ["O", 0.0675, 0.7631, 0.807], ["O", 0.9983, 0.6625, 0.6992], ["O", 0.8829, 0.7813, 0.9214], ["O", 0.1719, 0.0143, 0.9168], ["O", 0.2734, 0.0759, 0.8052], ["O", 0.5286, 0.8448, 0.6536], ["O", 0.6435, 0.299, 0.9607], ["O", 0.8215, 0.1689, 0.6135], ["O", 0.124, 0.4407, 0.7467], ["O", 0.7815, 0.6122, 0.9655], ["Nb", 0.625, 0.1085, 0.7476], ["O", 0.6061, 0.3799, 0.8638], ["Nb", 0.3452, 0.5241, 0.942], ["O", 0.2697, 0.3611, 0.7062], ["O", 0.9243, 0.7854, 0.7447], ["Nb", 0.2632, 0.5193, 0.7209], ["O", 0.3727, 0.0708, 0.6615], ["O", 0.1224, 0.8126, 0.9614], ["O", 0.3317, 0.3617, 0.9206], ["O", 0.6737, 0.5437, 0.7637], ["O", 0.3031, 0.1454, 0.6115], ["Al", 0.478, 0.1619, 0.9465], ["Nb", 0.6588, 0.0249, 0.6401], ["O", 0.6717, 0.8391, 0.6133], ["Nb", 0.7032, 0.6769, 0.9404], ["O", 0.6208, 0.9368, 0.7433], ["Nb", 0.8669, 0.7128, 0.7079], ["O", 0.7059, 0.8172, 0.9627], ["O", 0.2024, 0.2042, 0.6581], ["O", 0.0114, 0.4741, 0.6107], ["O", 0.693, 0.7865, 0.7735], ["O", 0.4047, 0.2753, 0.7607], ["O", 0.0017, 0.6272, 0.8585], ["O", 0.816, 0.1519, 0.9636], ["O", 0.8144, 0.2127, 0.7594], ["Nb", 0.7412, 0.4416, 0.7829], ["O", 0.1657, 0.5502, 0.6933], ["Nb", 0.182, 0.1757, 0.939], ["Nb", 0.5904, 0.756, 0.739], ["O", 0.5304, 0.5396, 0.6125], ["O", 0.4875, 0.068, 0.7728], ["O", 0.7149, 0.5427, 0.71]]}, "structure_after_r2scan": {"lattice_angstrom": [[9.567, 5.524, 0.0], [-9.567, 5.524, 0.0], [0.0, 0.0, 48.76]], "sites_fractional": [["Ga", 0.0018, 0.5013, 0.5754], ["Ga", 0.1734, 0.8368, 0.5782], ["Ga", 0.9987, 0.9966, 0.5751], ["Ga", 0.1616, 0.3315, 0.5742], ["Ga", 0.3327, 0.6668, 0.5754], ["Ga", 0.3338, 0.1667, 0.5736], ["Ga", 0.5024, 0.504, 0.5755], ["Ga", 0.667, 0.8324, 0.5752], ["Ga", 0.5012, 0.0023, 0.5753], ["Ga", 0.6698, 0.339, 0.5738], ["Ga", 0.8362, 0.6703, 0.5758], ["Ga", 0.831, 0.1662, 0.5747], ["N", 0.169, 0.6697, 0.5628], ["N", 0.337, 0.0024, 0.5616], ["N", 0.1647, 0.165, 0.5621], ["N", 0.3315, 0.4978, 0.5627], ["N", 0.5012, 0.8352, 0.5626], ["N", 0.4996, 0.3358, 0.5622], ["N", 0.6694, 0.6688, 0.5617], ["N", 0.834, 0.0001, 0.5626], ["N", 0.6669, 0.1696, 0.5622], ["N", 0.8375, 0.5058, 0.5618], ["N", 0.0048, 0.8343, 0.5631], ["N", 0.997, 0.3307, 0.5611], ["Ga", 0.167, 0.6676, 0.5228], ["Ga", 0.3335, 0.9995, 0.5222], ["Ga", 0.1661, 0.1663, 0.522], ["Ga", 0.3332, 0.4998, 0.5224], ["Ga", 0.5001, 0.8337, 0.5224], ["Ga", 0.4998, 0.3339, 0.5221], ["Ga", 0.6674, 0.667, 0.5221], ["Ga", 0.8336, 0.0, 0.5223], ["Ga", 0.6665, 0.1669, 0.5221], ["Ga", 0.8347, 0.5016, 0.5222], ["Ga", 0.0012, 0.8331, 0.5228], ["Ga", 0.9995, 0.3332, 0.5218], ["N", 0.0, 0.5, 0.509], ["N", 0.1667, 0.8333, 0.509], ["N", 0.0, 0.0, 0.509], ["N", 0.1667, 0.3333, 0.509], ["N", 0.3333, 0.6667, 0.509], ["N", 0.3333, 0.1667, 0.509], ["N", 0.5, 0.5, 0.509], ["N", 0.6667, 0.8333, 0.509], ["N", 0.5, 0.0, 0.509], ["N", 0.6667, 0.3333, 0.509], ["N", 0.8333, 0.6667, 0.509], ["N", 0.8333, 0.1667, 0.509], ["Ga", 0.0, 0.5, 0.4689], ["Ga", 0.1667, 0.8333, 0.4689], ["Ga", 0.0, 0.0, 0.4689], ["Ga", 0.1667, 0.3333, 0.4689], ["Ga", 0.3333, 0.6667, 0.4689], ["Ga", 0.3333, 0.1667, 0.4689], ["Ga", 0.5, 0.5, 0.4689], ["Ga", 0.6667, 0.8333, 0.4689], ["Ga", 0.5, 0.0, 0.4689], ["Ga", 0.6667, 0.3333, 0.4689], ["Ga", 0.8333, 0.6667, 0.4689], ["Ga", 0.8333, 0.1667, 0.4689], ["N", 0.1667, 0.6667, 0.4558], ["N", 0.3333, 1.0, 0.4558], ["N", 0.1667, 0.1667, 0.4558], ["N", 0.3333, 0.5, 0.4558], ["N", 0.5, 0.8333, 0.4558], ["N", 0.5, 0.3333, 0.4558], ["N", 0.6667, 0.6667, 0.4558], ["N", 0.8333, 1.0, 0.4558], ["N", 0.6667, 0.1667, 0.4558], ["N", 0.8333, 0.5, 0.4558], ["N", 0.0, 0.8333, 0.4558], ["N", 1.0, 0.3333, 0.4558], ["Ga", 0.1667, 0.6667, 0.4156], ["Ga", 0.3333, 1.0, 0.4156], ["Ga", 0.1667, 0.1667, 0.4156], ["Ga", 0.3333, 0.5, 0.4156], ["Ga", 0.5, 0.8333, 0.4156], ["Ga", 0.5, 0.3333, 0.4156], ["Ga", 0.6667, 0.6667, 0.4156], ["Ga", 0.8333, 1.0, 0.4156], ["Ga", 0.6667, 0.1667, 0.4156], ["Ga", 0.8333, 0.5, 0.4156], ["Ga", 0.0, 0.8333, 0.4156], ["Ga", 1.0, 0.3333, 0.4156], ["N", 0.0, 0.5, 0.4025], ["N", 0.1667, 0.8333, 0.4025], ["N", 0.0, 0.0, 0.4025], ["N", 0.1667, 0.3333, 0.4025], ["N", 0.3333, 0.6667, 0.4025], ["N", 0.3333, 0.1667, 0.4025], ["N", 0.5, 0.5, 0.4025], ["N", 0.6667, 0.8333, 0.4025], ["N", 0.5, 0.0, 0.4025], ["N", 0.6667, 0.3333, 0.4025], ["N", 0.8333, 0.6667, 0.4025], ["N", 0.8333, 0.1667, 0.4025], ["Ga", 0.0, 0.5, 0.3624], ["Ga", 0.1667, 0.8333, 0.3624], ["Ga", 0.0, 0.0, 0.3624], ["Ga", 0.1667, 0.3333, 0.3624], ["Ga", 0.3333, 0.6667, 0.3624], ["Ga", 0.3333, 0.1667, 0.3624], ["Ga", 0.5, 0.5, 0.3624], ["Ga", 0.6667, 0.8333, 0.3624], ["Ga", 0.5, 0.0, 0.3624], ["Ga", 0.6667, 0.3333, 0.3624], ["Ga", 0.8333, 0.6667, 0.3624], ["Ga", 0.8333, 0.1667, 0.3624], ["N", 0.1667, 0.6667, 0.3492], ["N", 0.3333, 1.0, 0.3492], ["N", 0.1667, 0.1667, 0.3492], ["N", 0.3333, 0.5, 0.3492], ["N", 0.5, 0.8333, 0.3492], ["N", 0.5, 0.3333, 0.3492], ["N", 0.6667, 0.6667, 0.3492], ["N", 0.8333, 1.0, 0.3492], ["N", 0.6667, 0.1667, 0.3492], ["N", 0.8333, 0.5, 0.3492], ["N", 0.0, 0.8333, 0.3492], ["N", 1.0, 0.3333, 0.3492], ["H", 0.3333, 1.0, 0.3283], ["H", 0.1667, 0.1667, 0.3283], ["H", 0.3333, 0.5, 0.3283], ["H", 0.5, 0.8333, 0.3283], ["H", 0.6667, 0.6667, 0.3283], ["H", 0.6667, 0.1667, 0.3283], ["H", 0.8333, 0.5, 0.3283], ["H", 0.0, 0.8333, 0.3283], ["H", 1.0, 0.3333, 0.3283], ["Ga", 0.9961, 0.4957, 0.0004], ["Ga", 0.1627, 0.8314, 0.9992], ["Ga", 0.0019, 0.004, 0.9996], ["Ga", 0.1696, 0.3342, 0.0002], ["Ga", 0.33, 0.664, 0.0013], ["Ga", 0.3324, 0.1657, 0.0009], ["Ga", 0.5013, 0.5032, 0.0011], ["Ga", 0.6697, 0.8314, 0.9989], ["Ga", 0.4966, 0.9995, 0.9971], ["Ga", 0.6668, 0.3324, 0.9998], ["Ga", 0.8289, 0.662, 0.0019], ["Ga", 0.8318, 0.1637, 0.0023], ["N", 0.1618, 0.6649, 0.0128], ["N", 0.3289, 0.9965, 0.0128], ["N", 0.1683, 0.1679, 0.0138], ["N", 0.3334, 0.499, 0.0144], ["N", 0.5012, 0.8341, 0.0112], ["N", 0.5011, 0.3342, 0.0126], ["N", 0.6659, 0.667, 0.0146], ["N", 0.8341, 0.9983, 0.0131], ["N", 0.6639, 0.1644, 0.0133], ["N", 0.8312, 0.4965, 0.014], ["N", 0.9968, 0.8337, 0.0123], ["N", 0.002, 0.3315, 0.0132], ["Ga", 0.1657, 0.6666, 0.0531], ["Ga", 0.333, 0.9992, 0.0528], ["Ga", 0.167, 0.1671, 0.0534], ["Ga", 0.3333, 0.4995, 0.0537], ["Ga", 0.501, 0.8345, 0.0522], ["Ga", 0.5006, 0.3338, 0.053], ["Ga", 0.6664, 0.667, 0.0538], ["Ga", 0.8335, 0.9992, 0.0532], ["Ga", 0.6654, 0.1661, 0.053], ["Ga", 0.8327, 0.499, 0.0536], ["Ga", 0.9999, 0.8339, 0.0528], ["Ga", 0.0009, 0.3334, 0.0533], ["N", 0.0, 0.5, 0.0664], ["N", 0.1667, 0.8333, 0.0664], ["N", 0.0, 0.0, 0.0664], ["N", 0.1667, 0.3333, 0.0664], ["N", 0.3333, 0.6667, 0.0664], ["N", 0.3333, 0.1667, 0.0664], ["N", 0.5, 0.5, 0.0664], ["N", 0.6667, 0.8333, 0.0664], ["N", 0.5, 0.0, 0.0664], ["N", 0.6667, 0.3333, 0.0664], ["N", 0.8333, 0.6667, 0.0664], ["N", 0.8333, 0.1667, 0.0664], ["Ga", 0.0, 0.5, 0.1065], ["Ga", 0.1667, 0.8333, 0.1065], ["Ga", 0.0, 0.0, 0.1065], ["Ga", 0.1667, 0.3333, 0.1065], ["Ga", 0.3333, 0.6667, 0.1065], ["Ga", 0.3333, 0.1667, 0.1065], ["Ga", 0.5, 0.5, 0.1065], ["Ga", 0.6667, 0.8333, 0.1065], ["Ga", 0.5, 0.0, 0.1065], ["Ga", 0.6667, 0.3333, 0.1065], ["Ga", 0.8333, 0.6667, 0.1065], ["Ga", 0.8333, 0.1667, 0.1065], ["N", 0.1667, 0.6667, 0.1197], ["N", 0.3333, 1.0, 0.1197], ["N", 0.1667, 0.1667, 0.1197], ["N", 0.3333, 0.5, 0.1197], ["N", 0.5, 0.8333, 0.1197], ["N", 0.5, 0.3333, 0.1197], ["N", 0.6667, 0.6667, 0.1197], ["N", 0.8333, 1.0, 0.1197], ["N", 0.6667, 0.1667, 0.1197], ["N", 0.8333, 0.5, 0.1197], ["N", 0.0, 0.8333, 0.1197], ["N", 1.0, 0.3333, 0.1197], ["Ga", 0.1667, 0.6667, 0.1598], ["Ga", 0.3333, 1.0, 0.1598], ["Ga", 0.1667, 0.1667, 0.1598], ["Ga", 0.3333, 0.5, 0.1598], ["Ga", 0.5, 0.8333, 0.1598], ["Ga", 0.5, 0.3333, 0.1598], ["Ga", 0.6667, 0.6667, 0.1598], ["Ga", 0.8333, 1.0, 0.1598], ["Ga", 0.6667, 0.1667, 0.1598], ["Ga", 0.8333, 0.5, 0.1598], ["Ga", 0.0, 0.8333, 0.1598], ["Ga", 1.0, 0.3333, 0.1598], ["N", 0.0, 0.5, 0.1729], ["N", 0.1667, 0.8333, 0.1729], ["N", 0.0, 0.0, 0.1729], ["N", 0.1667, 0.3333, 0.1729], ["N", 0.3333, 0.6667, 0.1729], ["N", 0.3333, 0.1667, 0.1729], ["N", 0.5, 0.5, 0.1729], ["N", 0.6667, 0.8333, 0.1729], ["N", 0.5, 0.0, 0.1729], ["N", 0.6667, 0.3333, 0.1729], ["N", 0.8333, 0.6667, 0.1729], ["N", 0.8333, 0.1667, 0.1729], ["Ga", 0.0, 0.5, 0.2131], ["Ga", 0.1667, 0.8333, 0.2131], ["Ga", 0.0, 0.0, 0.2131], ["Ga", 0.1667, 0.3333, 0.2131], ["Ga", 0.3333, 0.6667, 0.2131], ["Ga", 0.3333, 0.1667, 0.2131], ["Ga", 0.5, 0.5, 0.2131], ["Ga", 0.6667, 0.8333, 0.2131], ["Ga", 0.5, 0.0, 0.2131], ["Ga", 0.6667, 0.3333, 0.2131], ["Ga", 0.8333, 0.6667, 0.2131], ["Ga", 0.8333, 0.1667, 0.2131], ["N", 0.1667, 0.6667, 0.2262], ["N", 0.3333, 1.0, 0.2262], ["N", 0.1667, 0.1667, 0.2262], ["N", 0.3333, 0.5, 0.2262], ["N", 0.5, 0.8333, 0.2262], ["N", 0.5, 0.3333, 0.2262], ["N", 0.6667, 0.6667, 0.2262], ["N", 0.8333, 1.0, 0.2262], ["N", 0.6667, 0.1667, 0.2262], ["N", 0.8333, 0.5, 0.2262], ["N", 0.0, 0.8333, 0.2262], ["N", 1.0, 0.3333, 0.2262], ["H", 0.3333, 1.0, 0.2471], ["H", 0.1667, 0.1667, 0.2471], ["H", 0.3333, 0.5, 0.2471], ["H", 0.5, 0.8333, 0.2471], ["H", 0.6667, 0.6667, 0.2471], ["H", 0.6667, 0.1667, 0.2471], ["H", 0.8333, 0.5, 0.2471], ["H", 0.0, 0.8333, 0.2471], ["H", 1.0, 0.3333, 0.2471], ["Al", 0.4321, 0.1735, 0.7875], ["O", 0.3922, 0.52, 0.6628], ["O", 0.5319, 0.3852, 0.6546], ["O", 0.6492, 0.1467, 0.6628], ["O", 0.0495, 0.0559, 0.9628], ["O", 0.6674, 0.3288, 0.7503], ["Nb", 0.8447, 0.8554, 0.6408], ["Al", 0.9564, 0.3847, 0.748], ["Nb", 0.3641, 0.3404, 0.6747], ["O", 0.4699, 0.5361, 0.8729], ["O", 0.633, 0.5175, 0.915], ["O", 0.6794, 0.1598, 0.9127], ["O", 0.5102, 0.0247, 0.6139], ["O", 0.974, 0.3448, 0.66], ["O", 0.5632, 0.113, 0.7137], ["O", 0.1981, 0.8205, 0.896], ["Nb", 0.9743, 0.4811, 0.6822], ["O", 0.8247, 0.6318, 0.806], ["O", 0.004, 0.9946, 0.6149], ["O", 0.5075, 0.5375, 0.9636], ["O", 0.2148, 0.865, 0.614], ["O", 0.8312, 0.5033, 0.6597], ["O", 0.366, 0.66, 0.6123], ["O", 0.9357, 0.4392, 0.9649], ["O", 0.841, 0.1195, 0.8749], ["O", 0.8398, 0.4334, 0.821], ["O", 0.9506, 0.3326, 0.9156], ["O", 0.9016, 0.386, 0.7135], ["Nb", 0.4996, 0.3742, 0.892], ["O", 0.832, 0.6904, 0.6141], ["O", 0.3439, 0.1784, 0.9624], ["Nb", 0.6309, 0.0627, 0.8793], ["O", 0.586, 0.8706, 0.879], ["O", 0.275, 0.5753, 0.9096], ["O", 0.4397, 0.022, 0.8759], ["Nb", 0.0673, 0.7908, 0.9261], ["Nb", 0.813, 0.2879, 0.9442], ["O", 0.7247, 0.7906, 0.7113], ["Nb", 0.8553, 0.7728, 0.7789], ["O", 0.3263, 0.2174, 0.8731], ["Nb", 0.0036, 0.26, 0.8876], ["O", 0.3075, 0.6973, 0.8649], ["O", 0.2989, 0.6209, 0.965], ["Al", 0.1585, 0.1551, 0.6245], ["O", 0.6704, 0.166, 0.8474], ["Al", 0.5146, 0.1581, 0.6835], ["O", 0.0875, 0.4275, 0.868], ["O", 0.9822, 0.9176, 0.7992], ["O", 0.4893, 0.5459, 0.7358], ["Al", 0.9836, 0.3207, 0.625], ["O", 0.2016, 0.3397, 0.9622], ["O", 0.6779, 0.6818, 0.6533], ["Al", 0.3476, 0.0176, 0.628], ["Al", 0.9641, 0.6184, 0.8249], ["Al", 0.6765, 0.3183, 0.8372], ["O", 0.4751, 0.0159, 0.9609], ["Nb", 0.1306, 0.6159, 0.8831], ["O", 0.1194, 0.2844, 0.612], ["Nb", 0.2757, 0.0328, 0.8803], ["O", 0.5245, 0.6779, 0.9221], ["O", 0.0832, 0.1723, 0.9075], ["O", 0.5878, 0.3021, 0.8055], ["O", 0.1497, 0.9527, 0.8527], ["O", 0.9309, 0.5005, 0.7687], ["Al", 0.1406, 0.9292, 0.8158], ["Nb", 0.701, 0.5118, 0.6364], ["Nb", 0.5453, 0.4053, 0.7365], ["O", 0.4765, 0.2215, 0.9139], ["O", 0.409, 0.7122, 0.7253], ["Nb", 0.4465, 0.6773, 0.8855], ["O", 0.8133, 0.9965, 0.654], ["O", 0.477, 0.2889, 0.7018], ["O", 0.9289, 0.8365, 0.6717], ["O", 0.0244, 0.6075, 0.917], ["O", 0.6828, 0.3867, 0.6101], ["Nb", 0.4956, 0.6674, 0.6365], ["O", 0.1003, 0.7591, 0.8098], ["O", 0.0075, 0.6683, 0.6976], ["O", 0.8919, 0.7828, 0.9214], ["O", 0.187, 0.0128, 0.9179], ["O", 0.2845, 0.0747, 0.8047], ["O", 0.5312, 0.8442, 0.654], ["O", 0.6511, 0.2991, 0.9609], ["O", 0.8218, 0.1676, 0.6134], ["O", 0.1389, 0.4487, 0.746], ["O", 0.787, 0.6143, 0.9654], ["Nb", 0.638, 0.1169, 0.7475], ["O", 0.6179, 0.3786, 0.8644], ["Nb", 0.3524, 0.524, 0.9417], ["O", 0.281, 0.3619, 0.707], ["O", 0.9339, 0.7859, 0.7434], ["Nb", 0.2743, 0.5237, 0.7195], ["O", 0.3767, 0.0724, 0.6617], ["O", 0.127, 0.811, 0.9617], ["O", 0.3381, 0.361, 0.9209], ["O", 0.6876, 0.5497, 0.7645], ["O", 0.3061, 0.1473, 0.6116], ["Al", 0.4856, 0.1642, 0.947], ["Nb", 0.6603, 0.0244, 0.64], ["O", 0.6731, 0.8412, 0.6133], ["Nb", 0.7106, 0.6797, 0.9402], ["O", 0.6314, 0.9443, 0.7426], ["Nb", 0.8761, 0.7171, 0.7066], ["O", 0.7109, 0.8176, 0.9628], ["O", 0.2047, 0.2053, 0.6583], ["O", 0.01, 0.4738, 0.6111], ["O", 0.6978, 0.7884, 0.7724], ["O", 0.4199, 0.2828, 0.7611], ["O", 0.0047, 0.6202, 0.8597], ["O", 0.8179, 0.1533, 0.964], ["O", 0.8279, 0.2201, 0.7591], ["Nb", 0.7565, 0.4448, 0.7831], ["O", 0.1709, 0.5487, 0.6923], ["Nb", 0.1884, 0.1744, 0.939], ["Nb", 0.6004, 0.764, 0.7372], ["O", 0.532, 0.541, 0.6126], ["O", 0.5036, 0.0751, 0.7733], ["O", 0.724, 0.5469, 0.7103]]}, "definitions": "The barrier for holes is the channel's valence edge less the insulator's, and that for electrons is the insulator's conduction edge less the channel's. By our own rule, the glass's valence edge passes over one filled level for every 20 anions, which in oxides usually puts it 0.2 to 0.7 eV under the highest, and with nitrogen can put it further. Its conduction edge passes over up to as many empty levels that are spread over fewer than ten atoms.", "run_times": ["r²SCAN and HSE06 on the channel's crystal (4 atoms): 11 s on 16 vCPUs (Intel Xeon).", "melt, quench and vibrations of the glass with PET-MAD, 6 runs (96 atoms): 1,932 to 2,363 s each on 4 vCPUs (AMD EPYC).", "r²SCAN relaxation of the glass in the DFT code, 6 runs (96 atoms): 235 to 810 s each on 16 vCPUs (AMD EPYC, Intel Xeon).", "levels of the glass in the DFT code, once with HSE06 and twice with dielectric-dependent PBE0, 6 runs (96 atoms): 204 to 432 s each on 16 vCPUs (AMD EPYC, Intel Xeon).", "melt and quench of the insulator on the channel with PET-MAD, 10 runs (286 atoms): 745 to 2,671 s each on 16 vCPUs (AMD EPYC, Intel Xeon).", "r²SCAN relaxation of the stack in the DFT code, 10 runs (376 atoms): 476 to 778 s each on 16 vCPUs (AMD EPYC, Intel Xeon)."]}